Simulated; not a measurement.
{"formula": "Ba4SrMn2O9", "space_group": "P321", "property": "band gap and magnetic moments under pressure", "method": {"name": "r²SCAN+U (U = 1.7 eV on Mn), from cells of slightly less and more volume with the shape and atoms relaxed, at 0 K", "program": "dft", "known_error": "In our tests of r²SCAN on nine mostly stiff crystals without moments, the gap's dE/d ln V was on average 1.0 eV from the measured one and its dE/dP 7 meV per GPa, though a soft crystal's error per GPa can be many times that, and those tests say nothing of a magnet's slopes."}, "notes": ["The remaining notes are on the crystal's structure and ground state.", "In our tests on oxides, the gap in r²SCAN with a U missed measured ones by 0.5 eV on average, and was about as often too wide as too narrow.", "r²SCAN+U can choose the wrong magnetic order, or give one to a crystal that really has none."], "structure": {"cell": {"a": 10.116, "c": 8.438}, "sites": [["Ba", "3e", 0.3612, 0, 0], ["Ba", "3f", 0.3257, 0, 0.5], ["Ba", "6g", 0.0305, 0.6919, 0.7386], ["Sr", "1a", 0, 0, 0], ["Sr", "2d", "1/3", "2/3", 0.2474], ["Mn", "2c", 0, 0, 0.3472], ["Mn", "2d", "1/3", "2/3", 0.591], ["Mn", "2d", "1/3", "2/3", 0.9], ["O", "3f", 0.8567, 0, 0.5], ["O", "6g", 0.007, 0.1628, 0.2221], ["O", "6g", 0.1801, 0.5261, 0.7467], ["O", "6g", 0.1835, 0.6807, 0.0254], ["O", "6g", 0.1833, 0.6769, 0.4681]], "relaxed_in": "r²SCAN+U (U = 1.7 eV on Mn)", "starting_structure": "a guess, made by putting other elements into another crystal's structure, and relaxing or resizing it with learned potentials"}, "values": {"gap_slope_with_pressure_meV_per_GPa": 18.8, "gap_slope_with_log_volume_eV": -1.75, "least_direct_gap_slope_with_log_volume_eV": -1.75, "log_moment_slope_with_log_volume": 0.29, "hydrostatic_bulk_modulus_GPa": 92.9}, "ground_state": {"method": "r²SCAN+U", "program": "dft", "energy_above_hull_meV_per_atom": 0, "band_gap_eV": 2.87, "magnetic_order": "antiferromagnetic"}, "notes_on_the_results": {"notes": ["With 2% less and more volume (steps of 0.02 in ln V), and the shape and atoms relaxed, in the same magnetic order, the pressure changes by +1.96 and −1.76 GPa, which is a bulk modulus of 92.9 GPa. Each 1% of volume changes a by 0.37% and c by 0.25%.", "The r²SCAN+U gap changes by +35 meV when squeezed and by −35 meV when stretched, so dE/d ln V is −1.75 eV and dE/dP is 18.8 meV per GPa.", "The gap stays direct, so the least direct gap has nearly the same slope.", "The integral of the spin density's size, which is 0.43 μB per atom, changes by −0.57% when squeezed and by +0.57% when stretched, so d ln m/d ln V is 0.29."]}, "run_times": {"this_property": ["r²SCAN+U relaxation in a fixed cell, 5 runs (48 atoms, 80 k-points, spin-polarised): from 69 s (3 steps) to 2.8 min (4 steps) on 16 vCPUs, summing to 11 min.", "r²SCAN+U single point with band energies, 3 runs (48 atoms, 80 k-points, bands at 26 k-points, spin-polarised): 85 s to 1.9 min each on 16 vCPUs, summing to 4.8 min.", "Together these used 4.3 vCPU-hours."]}}